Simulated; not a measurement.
{"material": "amorphous SiO₂/largely crystalline HfO₂ with an oxide layer of 75% Sc and 25% Be", "family": "dipole layers between amorphous silica and largely crystalline hafnia", "design": {"dopant": "Be", "codopant": "Sc", "share": 75}, "added_cations_1e14_per_cm2": {"Be": 1.81, "Sc": 5.44}, "method": "Learned potentials made this structure. NEP89 quenched the two films, and PET-MAD relaxed them, and then, with every mass set to 25 u, melted the middle of the stack at 5000 K, held it at 3200 K for 4.5 ps, cooled it to 1400 K in 9 ps and then to 100 K, and relaxed it. r²SCAN at 500 eV (PAW, Γ point, dipole correction) then relaxed it for up to 12 steps, towards 0.12 eV/Å. Atoms tagged 0 stayed where the potentials put them, and those tagged 2 moved as one body. The undoped stacks' and crystalline oxides' values were calculated beforehand in the DFT code, with the same PAW files. A threshold shift is the vacuum step of a blank, which is the same stack with a layer of HfO₂, less this stack's.", "check_against_measurements": "This method missed its check: for six elements, differences between mean shifts were 0.32 V off, where 0.25 was allowed and predicting no change gives 0.44. That supports a large change's direction, and not its size. The other quantities are unchecked. No measured shift was compared for Be. Measured with Sc alone, in other stacks: −0.05 V for a whole film of its oxide, with fixed charge taken out (Adachi et al., ECS Transactions 11(4), 157, 2007).", "limits": "There is no silicon channel, gate metal or fixed charge, and the layer was put at the interface by hand. The potentials have no explicit long-range electrostatics. PET-MAD's energies favour large dipoles more than r²SCAN's do, so it probably exaggerates differences between layers. The slab's free faces can set its gap. The melt's height is fixed by an assumed volume for each oxide, which the added thickness mostly repeats.", "note": "This is one small glass. Its step scatters from glass to glass by 0.6 to 1.2 V, depending on the layer, so only the mean of many is a prediction. A state's shares are as the DFT code divides it among the atoms, and another division would give other shares.", "zero_of_the_shifts": "The blank only adds HfO₂ to HfO₂, which should shift nothing, yet its vacuum step lies 0.26 ± 0.05 V from that of the stack with no layer, for an unknown cause. So the zero of these shifts is unsure by about that much, and those from the blank were mostly more negative than the measured ones. This layer's mean shift is negative from the blank and positive from the stack with no layer, so the calculation doesn't show which way it moves a threshold.", "threshold_shift_of_all_cells_V": {"mean": -0.103, "standard_error": 0.061, "cells": 128, "mean_from_the_stack_with_no_layer": 0.162}, "r2SCAN": {"vacuum_step_hafnia_less_silica_eV": -0.601, "slab_gap_eV": 4.244, "highest_filled_state_shares": {"O": 0.95, "Si": 0.0, "Hf": 0.05, "Sc": 0.0, "Be": 0.0}, "lowest_empty_state_shares": {"O": 0.25, "Si": 0.01, "Hf": 0.1, "Sc": 0.63, "Be": 0.01}, "threshold_shift_V": -0.173, "largest_force_left_eV_per_angstrom": 0.108, "dopants": {"Be": {"effective_coordination_number": 3.45, "oxygen_bond_angstrom": 1.586, "share_of_its_oxygens_on_Si": 0.71, "share_of_its_oxygens_on_Hf": 0.29}, "Sc": {"effective_coordination_number": 4.63, "oxygen_bond_angstrom": 2.088, "share_of_its_oxygens_on_Si": 0.25, "share_of_its_oxygens_on_Hf": 0.7}}, "Si_O_Si_bridges": 44, "oxygens_on_one_Si": 8, "O_O_bonds": 0}, "structure_from_the_learned_potentials": {"cell_angstrom": [10.5, 10.5, 28.0], "elements": "O O O O O O Si O O O O Si O Si O O O O O O Si Si O O O Si O O Si Si O O Si O O O Si Si O O O Si O Si O Si O O O O O Si Si Si O O Si Si O Si O Si O Si O O O Si O O O Si O O O Hf O O O Hf Hf Hf O O O Hf Hf O O O O O O O O O O O Hf O O Hf O Hf O Hf O O Hf Hf O O Hf O O Hf Hf Hf O O O O O Hf Hf Hf O O O O O O Hf O O O Hf Hf O O Hf Hf O O O Sc Sc Sc Be Sc O O O O O Sc O O Sc O O O Be", "tags": "1000110101101101010001000110101111010011010010111001100011011011001000101211222212112122121222211111122121122121211221122221211112122112111222121111111111111111111", "positions_angstrom": [[1.156, 2.651, 11.836], [0.661, 9.747, 8.024], [6.392, 0.08, 5.759], [7.056, 6.276, 7.649], [9.364, 1.34, 11.693], [6.64, 4.5, 9.65], [3.548, 4.322, 8.27], [3.815, 9.363, 12.509], [1.014, 5.761, 5.401], [1.943, 8.953, 10.333], [5.999, 7.824, 12.969], [2.032, 4.522, 5.7], [4.028, 6.861, 11.564], [6.645, 9.478, 9.801], [0.21, 8.219, 5.906], [8.676, 2.159, 9.323], [8.786, 9.761, 6.748], [3.545, 5.387, 9.468], [6.623, 9.384, 8.173], [3.448, 2.837, 8.918], [7.683, 5.137, 8.58], [4.819, 8.235, 11.898], [4.848, 4.446, 7.301], [6.923, 8.059, 5.823], [3.56, 4.6, 5.048], [10.349, 5.854, 9.325], [4.85, 4.287, 11.48], [0.083, 6.417, 7.812], [1.614, 10.136, 9.278], [8.781, 2.547, 7.773], [7.788, 8.581, 10.482], [2.286, 4.933, 11.782], [2.716, 10.15, 13.384], [1.081, 7.594, 12.708], [0.452, 0.403, 5.645], [1.367, 0.181, 12.589], [10.4, 6.648, 6.202], [6.131, 1.59, 6.326], [0.419, 4.427, 9.939], [10.083, 9.148, 11.302], [1.228, 3.154, 5.251], [0.851, 4.218, 11.522], [7.602, 1.926, 6.885], [0.953, 1.858, 6.212], [0.538, 6.874, 10.32], [5.069, 4.354, 5.694], [8.761, 5.845, 9.558], [5.291, 8.923, 10.488], [7.235, 2.793, 11.535], [2.431, 1.623, 6.821], [10.278, 2.245, 7.266], [0.531, 1.185, 11.578], [8.057, 1.648, 10.712], [3.51, 1.493, 8.014], [5.62, 2.829, 5.374], [5.017, 1.381, 7.48], [8.627, 8.71, 11.86], [6.471, 4.246, 11.272], [8.871, 6.285, 5.716], [3.685, 5.36, 11.09], [0.832, 0.821, 10.044], [7.275, 6.494, 6.057], [7.119, 5.157, 12.409], [0.85, 8.14, 11.222], [2.263, 4.556, 7.312], [8.531, 4.134, 7.641], [7.002, 0.487, 10.336], [10.399, 9.663, 6.578], [6.222, 5.468, 5.302], [3.064, 0.186, 8.823], [10.19, 4.624, 12.613], [7.186, 9.444, 6.638], [9.246, 1.396, 17.231], [4.045, 10.235, 22.94], [0.597, 6.824, 15.101], [9.132, 7.652, 18.836], [9.282, 2.588, 20.938], [7.542, 7.795, 22.894], [7.548, 10.237, 22.942], [5.793, 3.836, 22.522], [5.849, 2.959, 18.468], [7.544, 1.177, 21.417], [7.532, 1.495, 19.291], [7.765, 3.849, 18.27], [4.043, 2.542, 22.889], [0.488, 0.036, 17.276], [4.048, 6.422, 21.416], [9.295, 0.058, 21.128], [4.158, 8.603, 18.028], [4.042, 4.985, 22.948], [9.318, 6.38, 17.296], [2.288, 2.582, 20.937], [0.548, 4.982, 22.952], [9.29, 7.836, 20.937], [5.797, 0.059, 21.125], [10.436, 10.1, 15.477], [5.792, 4.499, 16.945], [6.553, 7.272, 16.931], [2.405, 2.416, 18.768], [7.504, 6.528, 19.339], [4.142, 2.994, 15.394], [5.797, 9.087, 22.514], [5.791, 2.585, 20.934], [3.841, 4.833, 16.387], [7.543, 4.986, 22.952], [9.339, 2.737, 18.768], [3.753, 3.801, 18.183], [0.538, 2.54, 22.893], [9.292, 3.836, 22.527], [5.806, 7.633, 18.785], [5.796, 5.306, 21.132], [4.038, 1.481, 19.278], [7.545, 6.425, 21.422], [4.109, 6.51, 19.362], [7.116, 9.13, 18.906], [2.298, 9.084, 22.515], [0.549, 6.419, 21.42], [7.65, 0.128, 17.759], [2.287, 6.146, 17.342], [2.304, 7.831, 20.93], [7.537, 2.543, 22.895], [4.052, 7.792, 22.888], [9.296, 5.31, 21.14], [2.416, 7.528, 18.808], [4.044, 1.173, 21.415], [0.499, 5.344, 16.661], [1.779, 8.954, 17.442], [2.259, 9.023, 14.526], [0.59, 1.331, 19.234], [0.553, 7.79, 22.887], [6.043, 1.481, 17.132], [2.296, 5.304, 21.13], [9.296, 9.088, 22.52], [1.964, 1.512, 16.921], [0.506, 6.92, 19.304], [0.546, 10.231, 22.946], [8.859, 0.387, 14.563], [3.533, 8.51, 16.112], [4.2, 6.74, 15.57], [2.293, 0.056, 21.126], [0.544, 1.172, 21.419], [2.294, 3.835, 22.522], [9.312, 4.631, 15.306], [5.797, 7.834, 20.93], [7.595, 9.871, 15.838], [7.581, 5.5, 16.589], [2.158, 2.343, 15.092], [9.663, 6.197, 13.87], [7.164, 6.604, 13.023], [6.52, 8.221, 15.134], [1.905, 4.238, 15.627], [3.346, 0.938, 14.123], [10.157, 1.999, 14.289], [8.629, 7.236, 12.493], [7.602, 6.527, 14.646], [5.399, 1.386, 15.2], [9.483, 9.475, 18.14], [4.962, 9.645, 15.417], [8.845, 3.296, 13.824], [8.236, 9.734, 13.058], [0.397, 3.878, 18.136], [7.365, 1.891, 14.47], [1.311, 7.823, 14.177]]}, "structure_after_r2SCAN": {"cell_angstrom": [10.5, 10.5, 28.0], "elements": "O O O O O O Si O O O O Si O Si O O O O O O Si Si O O O Si O O Si Si O O Si O O O Si Si O O O Si O Si O Si O O O O O Si Si Si O O Si Si O Si O Si O Si O O O Si O O O Si O O O Hf O O O Hf Hf Hf O O O Hf Hf O O O O O O O O O O O Hf O O Hf O Hf O Hf O O Hf Hf O O Hf O O Hf Hf Hf O O O O O Hf Hf Hf O O O O O O Hf O O O Hf Hf O O Hf Hf O O O Sc Sc Sc Be Sc O O O O O Sc O O Sc O O O Be", "tags": "1000110101101101010001000110101111010011010010111001100011011011001000101211222212112122121222211111122121122121211221122221211112122112111222121111111111111111111", "positions_angstrom": [[1.109, 2.69, 11.776], [0.661, 9.747, 8.024], [6.392, 0.08, 5.759], [7.056, 6.276, 7.649], [9.316, 1.277, 11.656], [6.62, 4.526, 9.639], [3.548, 4.322, 8.27], [3.807, 9.434, 12.395], [1.014, 5.761, 5.401], [1.923, 8.976, 10.314], [6.005, 7.847, 12.797], [2.032, 4.522, 5.7], [3.952, 6.9, 11.53], [6.59, 9.493, 9.772], [0.21, 8.219, 5.906], [8.669, 2.133, 9.312], [8.786, 9.761, 6.748], [3.55, 5.398, 9.454], [6.623, 9.384, 8.173], [3.448, 2.837, 8.918], [7.683, 5.137, 8.58], [4.773, 8.265, 11.807], [4.848, 4.446, 7.301], [6.923, 8.059, 5.823], [3.56, 4.6, 5.048], [10.349, 5.861, 9.315], [4.844, 4.33, 11.488], [0.083, 6.417, 7.812], [1.605, 10.161, 9.265], [8.781, 2.547, 7.773], [7.744, 8.587, 10.387], [2.28, 4.938, 11.768], [2.721, 10.276, 13.24], [0.991, 7.681, 12.684], [0.452, 0.403, 5.645], [1.329, 0.221, 12.479], [10.4, 6.648, 6.202], [6.131, 1.59, 6.326], [0.446, 4.433, 9.871], [10.033, 9.174, 11.182], [1.228, 3.154, 5.251], [0.837, 4.258, 11.466], [7.602, 1.926, 6.885], [0.953, 1.858, 6.212], [0.55, 6.872, 10.312], [5.069, 4.354, 5.694], [8.764, 5.837, 9.559], [5.221, 8.919, 10.38], [7.209, 2.799, 11.471], [2.431, 1.623, 6.821], [10.278, 2.245, 7.266], [0.492, 1.232, 11.505], [8.013, 1.633, 10.683], [3.51, 1.493, 8.014], [5.62, 2.829, 5.374], [5.017, 1.381, 7.48], [8.59, 8.697, 11.748], [6.458, 4.254, 11.255], [8.871, 6.285, 5.716], [3.668, 5.386, 11.076], [0.812, 0.874, 9.975], [7.275, 6.494, 6.057], [7.139, 5.12, 12.417], [0.807, 8.176, 11.176], [2.263, 4.556, 7.312], [8.531, 4.134, 7.641], [6.93, 0.495, 10.335], [10.399, 9.663, 6.578], [6.222, 5.468, 5.302], [3.064, 0.186, 8.823], [10.173, 4.72, 12.502], [7.186, 9.444, 6.638], [9.246, 1.617, 16.962], [4.026, 10.464, 22.658], [0.566, 7.048, 15.05], [9.098, 7.899, 18.576], [9.262, 2.818, 20.657], [7.522, 8.024, 22.613], [7.528, 10.467, 22.661], [5.773, 4.065, 22.241], [5.799, 3.152, 18.197], [7.525, 1.407, 21.136], [7.519, 1.716, 19.024], [7.758, 4.054, 17.987], [4.024, 2.771, 22.608], [0.508, 0.241, 17.004], [4.028, 6.651, 21.135], [9.275, 0.287, 20.847], [4.175, 8.874, 17.805], [4.022, 5.214, 22.666], [9.29, 6.585, 17.095], [2.268, 2.811, 20.656], [0.528, 5.211, 22.671], [9.27, 8.065, 20.655], [5.777, 0.288, 20.844], [10.439, 10.291, 15.206], [5.762, 4.695, 16.691], [6.516, 7.523, 16.648], [2.367, 2.638, 18.492], [7.475, 6.734, 19.052], [4.103, 3.207, 15.11], [5.778, 9.316, 22.233], [5.771, 2.815, 20.653], [3.808, 5.039, 16.133], [7.523, 5.216, 22.67], [9.317, 2.943, 18.502], [3.729, 4.005, 17.92], [0.518, 2.769, 22.611], [9.272, 4.066, 22.245], [5.8, 7.864, 18.518], [5.777, 5.536, 20.851], [4.029, 1.716, 18.998], [7.525, 6.654, 21.141], [4.11, 6.747, 19.082], [7.166, 9.327, 18.644], [2.279, 9.313, 22.234], [0.529, 6.648, 21.138], [7.67, 0.352, 17.509], [2.298, 6.322, 17.152], [2.284, 8.06, 20.649], [7.518, 2.773, 22.614], [4.032, 8.022, 22.606], [9.276, 5.539, 20.858], [2.405, 7.762, 18.544], [4.025, 1.402, 21.133], [0.5, 5.554, 16.545], [1.811, 9.19, 17.184], [2.26, 9.198, 14.402], [0.576, 1.519, 18.961], [0.534, 8.019, 22.605], [6.026, 1.678, 16.868], [2.277, 5.533, 20.848], [9.276, 9.318, 22.238], [1.953, 1.734, 16.645], [0.492, 7.145, 19.02], [0.526, 10.46, 22.664], [8.868, 0.566, 14.296], [3.632, 8.727, 15.885], [4.15, 6.927, 15.338], [2.273, 0.285, 20.845], [0.524, 1.401, 21.138], [2.274, 4.065, 22.241], [9.318, 4.814, 15.175], [5.778, 8.064, 20.649], [7.658, 10.079, 15.621], [7.559, 5.712, 16.42], [2.146, 2.577, 14.824], [9.727, 6.348, 13.752], [7.196, 6.63, 12.915], [6.655, 8.468, 14.846], [1.853, 4.445, 15.419], [3.344, 1.104, 13.893], [10.093, 2.207, 14.084], [8.633, 7.196, 12.283], [7.671, 6.702, 14.476], [5.371, 1.584, 14.946], [9.503, 9.71, 17.876], [5.038, 9.846, 15.124], [8.749, 3.519, 13.723], [8.162, 9.666, 12.981], [0.437, 4.057, 17.98], [7.326, 2.03, 14.247], [1.265, 8.033, 14.134]]}, "run_times": ["melt and quench of 2 cells with the learned potential PET-MAD, 64 runs (163 atoms): 2,626 to 5,977 s each on 4 vCPUs (AMD EPYC, Intel Xeon).", "r²SCAN relaxation, 128 runs (163 atoms): 97 to 1,027 s each on 16 vCPUs (AMD EPYC, Intel Xeon).", "HSE06 single point, 4 runs (163 atoms): 608 to 987 s each on 16 vCPUs (AMD EPYC, Intel Xeon)."]}